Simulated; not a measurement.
{"material": "amorphous Ga₀.₉Si₀.₁O₁.₅₅ on monolayer MoTe₂", "family": "amorphous insulators on monolayer channels", "design": {"channel": "MoTe2", "host": "Ga", "guest": "Si", "share": 0.1, "nitrogen": 0}, "what": "one periodic stack of amorphous Ga₀.₉Si₀.₁O₁.₅₅ and monolayer MoTe₂, with two interfaces", "formula": "Ga60Mo12H8O108Si7Te24", "method": "A stack is periodic, with one perfect trigonal prismatic sheet of 12 formula units between the two faces of a film of the insulator. The film was melted and quenched alone by the learned potential PET-MAD, with every mass set to 25 u, and four hydrogens on each face, which extra anions balance (two H₂O in an oxide). Restraints kept it within 21 Å, the anions apart, and each hydrogen on an anion near its face. That potential, with D3's dispersion, laid the sheet on the film and set the stack's height. Then r²SCAN+rVV10 relaxed its atoms for up to about eight steps at Γ, and r²SCAN at one other k-point lined up the sheet and the film's middle by the potentials at their atoms. The insulator's edges are medians over 6 cells of the glass alone, which PET-MAD quenched and r²SCAN relaxed. They are from PBE0 with 1/ε∞ of exact exchange, in one snapshot of PET-MAD's zero-point and 300 K vibrations. The sheet is cut from the 2H crystal, as r²SCAN+rVV10 relaxes that. Its edges are the free sheet's in HSE06, each moved as spin–orbit coupling moves r²SCAN's. The code is our DFT code, but for the crystal, the spin–orbit shifts and the glass's ε∞, which are VASP's.", "check_against_measurements": {"summary": "This method failed its check, against 20 barriers for holes by photoemission on MoS₂ and WS₂ of one or more layers. A change of insulator was 1.31 eV off (root mean square), where 0.5 was allowed and predicting no change gives 1.28. The values were 1.0 eV off, and the worst, one each of TiO₂ and ZnO, 2.5 eV. Three changes of channel on silica were 0.95 eV off, against 0.57. Six conduction edges by internal photoemission were from 0.4 eV too low to 1.4 eV too high. These figures are from before hydrogen was tethered to the anions in the melt. The channel's gap, which the barrier for electrons subtracts, is unchecked, as are the density, the permittivity and the bonds.", "properties": {}}, "caveats": ["The barriers rest on the dipoles of the film's faces, which the potential and the assumed amount of hydrogen set, and the standard errors leave that out. The potential feels no long-range field, and nothing keeps a film unpolarised. So a stack's barriers are for the film's middle, between faces whose own can differ by 2 eV. An insulator that is grown on a sheet may meet it quite differently, and its screening of the sheet's gap isn't included.", "A stack has a gap if r²SCAN gives it over 0.3 eV at its one k-point. The others are averaged in, and the mean is unsound if they are the majority.", "By our own rule, a cell is partly crystallised if its cations' strongest Bragg peak is over half a perfect crystal's. Glassy ones have 0.15 to 0.4 of it, and some lie between.", "The hybrid's gaps of these glasses can miss those of real films by about 2 eV either way. Silica's is 9.9 eV against a measured 8.9 (Afanas'ev and Stesmans, 2000).", "The quick quench leaves defects in some films, such as molecules of water, or silicon with under four anions."], "this_stack": {"electron_barrier_ev": -0.292, "hole_barrier_ev": 4.084, "r2scan_gap_at_one_k_point_ev": 0.932}, "mean_of_all_stacks": {"electron_barrier_ev": -0.039, "hole_barrier_ev": 3.83, "percent_with_a_gap": 93.75}, "partly_crystallised": false, "strongest_bragg_peak_of_the_cations": 0.187, "closest_pair_across_without_hydrogen": {"atoms": "Te–O", "angstrom": 2.8}, "hydrogens_on_no_anion": 0, "oxygens_with_two_or_more_hydrogens": 1, "silicons_with_under_four_anions": 0, "quench_ps": 15.0, "structure_from_learned_potential": {"lattice_angstrom": [[12.271, 0.0, 0.0], [-6.135, 10.627, 0.0], [0.0, 0.0, 26.673]], "sites_fractional": [["Mo", 0.1574, 0.6716, 0.062], ["Te", 0.8248, 0.3384, 0.9948], ["Te", 0.8253, 0.3378, 0.1292], ["Mo", 0.325, 0.0045, 0.0635], ["Te", 0.9907, 0.6718, 0.9951], ["Te", 0.9919, 0.6708, 0.1302], ["Mo", 0.1582, 0.1713, 0.064], ["Te", 0.8252, 0.8377, 0.9955], ["Te", 0.8225, 0.8376, 0.1308], ["Mo", 0.3215, 0.5057, 0.0623], ["Te", 0.9934, 0.1716, 0.9953], ["Te", 0.9906, 0.1711, 0.1304], ["Mo", 0.4899, 0.8407, 0.0603], ["Te", 0.1565, 0.5047, 0.9941], ["Te", 0.157, 0.5054, 0.1303], ["Mo", 0.4929, 0.339, 0.064], ["Te", 0.1578, 0.0028, 0.9974], ["Te", 0.1582, 0.0043, 0.1312], ["Mo", 0.6575, 0.6721, 0.0624], ["Te", 0.3267, 0.3404, 0.9983], ["Te", 0.3255, 0.3405, 0.1307], ["Mo", 0.8248, 0.0048, 0.0624], ["Te", 0.4899, 0.6714, 0.9944], ["Te", 0.4876, 0.6739, 0.1266], ["Mo", 0.6577, 0.1713, 0.0622], ["Te", 0.3222, 0.839, 0.9938], ["Te", 0.3247, 0.8369, 0.1297], ["Mo", 0.8251, 0.5055, 0.0626], ["Te", 0.4903, 0.1717, 0.9955], ["Te", 0.4923, 0.1716, 0.1306], ["Mo", 0.9904, 0.8371, 0.0638], ["Te", 0.6574, 0.5043, 0.9956], ["Te", 0.6591, 0.5076, 0.1307], ["Mo", 0.992, 0.3383, 0.0624], ["Te", 0.6594, 0.0068, 0.9937], ["Te", 0.6567, 0.0033, 0.129], ["O", 0.1327, 0.281, 0.3853], ["Si", 0.5858, 0.8712, 0.7609], ["O", 0.3843, 0.7175, 0.6461], ["Si", 0.0219, 0.4887, 0.8165], ["Ga", 0.121, 0.1044, 0.2865], ["O", 0.2964, 0.1737, 0.2626], ["O", 0.5365, 0.26, 0.3241], ["O", 0.9306, 0.0263, 0.7895], ["Ga", 0.8366, 0.712, 0.6683], ["O", 0.6572, 0.8042, 0.6319], ["O", 0.3462, 0.3839, 0.4409], ["O", 0.3874, 0.8739, 0.8662], ["Si", 0.5676, 0.4891, 0.6792], ["Ga", 0.8883, 0.6459, 0.3763], ["Si", 0.6949, 0.2666, 0.4658], ["Ga", 0.7048, 0.0021, 0.3571], ["O", 0.7495, 0.7277, 0.3784], ["O", 0.6045, 0.3022, 0.4966], ["O", 0.5846, 0.6904, 0.2181], ["O", 0.867, 0.6604, 0.4441], ["O", 0.5444, 0.9814, 0.5736], ["O", 0.6999, 0.2836, 0.5947], ["Ga", 0.0466, 0.9798, 0.5961], ["O", 0.1341, 0.8299, 0.8896], ["O", 0.853, 0.2945, 0.2819], ["Ga", 0.9804, 0.5492, 0.687], ["O", 0.9558, 0.8025, 0.8034], ["O", 0.6456, 0.9181, 0.8186], ["Ga", 0.5348, 0.9809, 0.8393], ["O", 0.8679, 0.6559, 0.2425], ["O", 0.1516, 0.3551, 0.4996], ["Ga", 0.4828, 0.498, 0.3984], ["Ga", 0.8743, 0.3615, 0.6118], ["O", 0.0479, 0.3828, 0.7953], ["O", 0.0978, 0.9818, 0.7199], ["Ga", 0.0625, 0.9274, 0.3873], ["Ga", 0.489, 0.6681, 0.6212], ["Si", 0.2757, 0.7505, 0.6536], ["O", 0.4714, 0.5399, 0.6619], ["O", 0.9297, 0.1868, 0.453], ["Ga", 0.8986, 0.1204, 0.5864], ["O", 0.4973, 0.938, 0.7648], ["O", 0.2157, 0.1377, 0.6342], ["Ga", 0.9573, 0.3502, 0.4371], ["O", 0.2584, 0.1889, 0.9059], ["O", 0.0926, 0.2456, 0.2878], ["Ga", 0.2924, 0.2063, 0.8374], ["O", 0.7178, 0.9553, 0.4235], ["Ga", 0.2644, 0.2256, 0.4004], ["O", 0.0926, 0.5443, 0.3124], ["O", 0.9379, 0.9503, 0.4173], ["Ga", 0.6693, 0.2301, 0.3054], ["O", 0.8707, 0.3711, 0.6829], ["Ga", 0.774, 0.0655, 0.4764], ["O", 0.4208, 0.1388, 0.8555], ["O", 0.6493, 0.3191, 0.7577], ["O", 0.1147, 0.4915, 0.4309], ["O", 0.6323, 0.0751, 0.3236], ["O", 0.4942, 0.3541, 0.5824], ["O", 0.5222, 0.7332, 0.5554], ["O", 0.187, 0.8256, 0.7806], ["O", 0.5012, 0.6541, 0.4184], ["O", 0.4938, 0.854, 0.4747], ["Ga", 0.7955, 0.2487, 0.8416], ["Si", 0.2414, 0.4847, 0.5328], ["Ga", 0.3402, 0.7326, 0.4559], ["O", 0.947, 0.6808, 0.7042], ["O", 0.3957, 0.6695, 0.2851], ["Ga", 0.3864, 0.2266, 0.6265], ["O", 0.3233, 0.8833, 0.6821], ["Ga", 0.78, 0.934, 0.6706], ["O", 0.8424, 0.3596, 0.4762], ["O", 0.4228, 0.0976, 0.6134], ["O", 0.9826, 0.7986, 0.3407], ["O", 0.9221, 0.33, 0.3696], ["Ga", 0.1132, 0.1285, 0.6863], ["Ga", 0.4408, 0.3245, 0.2883], ["O", 0.5727, 0.4668, 0.2598], ["O", 0.1481, 0.0812, 0.3541], ["O", 0.1141, 0.2499, 0.7197], ["O", 0.3413, 0.4138, 0.2626], ["O", 0.6316, 0.1412, 0.8619], ["O", 0.2459, 0.7965, 0.5959], ["O", 0.7517, 0.5394, 0.5393], ["Ga", 0.7344, 0.2622, 0.7228], ["Ga", 0.6445, 0.9011, 0.5789], ["O", 0.702, 0.5574, 0.651], ["O", 0.3861, 0.1001, 0.7372], ["Ga", 0.9272, 0.4461, 0.3212], ["Ga", 0.2397, 0.3796, 0.3188], ["O", 0.4865, 0.3307, 0.6795], ["O", 0.187, 0.0394, 0.8166], ["O", 0.932, 0.5359, 0.6134], ["O", 0.2972, 0.2096, 0.5233], ["Ga", 0.4918, 0.2848, 0.7502], ["O", 0.6067, 0.4596, 0.4118], ["O", 0.3336, 0.454, 0.5647], ["Ga", 0.2671, 0.0651, 0.4775], ["Si", 0.6754, 0.7423, 0.3316], ["Ga", 0.9456, 0.9067, 0.7551], ["Ga", 0.7739, 0.8372, 0.4302], ["Ga", 0.48, 0.57, 0.261], ["Ga", 0.9226, 0.8064, 0.2751], ["Ga", 0.9972, 0.1204, 0.4059], ["O", 0.3891, 0.3088, 0.7893], ["O", 0.2903, 0.5116, 0.3631], ["O", 0.5276, 0.7326, 0.7442], ["O", 0.6595, 0.2519, 0.4071], ["O", 0.1454, 0.9077, 0.4413], ["O", 0.7077, 0.7398, 0.4843], ["Ga", 0.9463, 0.2362, 0.3173], ["Ga", 0.4306, 0.6846, 0.356], ["O", 0.9206, 0.7859, 0.6081], ["Ga", 0.5277, 0.6707, 0.4919], ["Ga", 0.2233, 0.7804, 0.8483], ["O", 0.7566, 0.0446, 0.6273], ["O", 0.0229, 0.0956, 0.5555], ["O", 0.7145, 0.9653, 0.7293], ["Ga", 0.6444, 0.3761, 0.5589], ["O", 0.1647, 0.2574, 0.8315], ["O", 0.7659, 0.7933, 0.2842], ["Ga", 0.1544, 0.6737, 0.548], ["O", 0.8954, 0.4142, 0.8522], ["Ga", 0.7384, 0.5127, 0.2664], ["O", 0.141, 0.1287, 0.451], ["O", 0.9447, 0.2837, 0.5811], ["O", 0.1491, 0.6366, 0.6756], ["O", 0.0318, 0.963, 0.252], ["O", 0.9846, 0.549, 0.7668], ["Ga", 0.1716, 0.3533, 0.7736], ["O", 0.0419, 0.6537, 0.3989], ["O", 0.7784, 0.9971, 0.5352], ["Ga", 0.0091, 0.1329, 0.846], ["Ga", 0.8964, 0.6416, 0.5745], ["O", 0.5746, 0.5178, 0.7389], ["O", 0.3739, 0.1681, 0.4216], ["Ga", 0.5022, 0.987, 0.5062], ["Ga", 0.7069, 0.5801, 0.4752], ["Ga", 0.5334, 0.2854, 0.3948], ["Ga", 0.2277, 0.987, 0.7585], ["O", 0.329, 0.5846, 0.4865], ["Ga", 0.1525, 0.6036, 0.3742], ["Ga", 0.5898, 0.1186, 0.6146], ["O", 0.8813, 0.083, 0.3475], ["O", 0.0167, 0.683, 0.5272], ["Ga", 0.4524, 0.5631, 0.742], ["O", 0.8212, 0.8247, 0.7087], ["Ga", 0.2252, 0.4298, 0.4291], ["O", 0.9614, 0.0272, 0.6461], ["O", 0.1538, 0.9593, 0.5551], ["O", 0.8667, 0.1423, 0.855], ["Ga", 0.2959, 0.9643, 0.5773], ["O", 0.8174, 0.5092, 0.3309], ["Ga", 0.0598, 0.7343, 0.4606], ["Ga", 0.4121, 0.3814, 0.5277], ["Ga", 0.0182, 0.7111, 0.768], ["O", 0.6102, 0.8306, 0.3403], ["O", 0.6591, 0.1219, 0.4846], ["Ga", 0.4565, 0.0097, 0.7125], ["O", 0.6081, 0.1237, 0.683], ["Ga", 0.0688, 0.906, 0.8551], ["O", 0.3681, 0.0111, 0.5118], ["O", 0.3736, 0.3426, 0.3498], ["O", 0.3195, 0.7306, 0.387], ["O", 0.7838, 0.1952, 0.7736], ["O", 0.2135, 0.7417, 0.485], ["Ga", 0.1423, 0.2009, 0.5123], ["O", 0.5396, 0.5222, 0.4997], ["O", 0.133, 0.6098, 0.8451], ["O", 0.6976, 0.3433, 0.2471], ["O", 0.3063, 0.5056, 0.769], ["O", 0.1665, 0.5384, 0.5628], ["Ga", 0.7997, 0.059, 0.7901], ["O", 0.0202, 0.0131, 0.8893], ["O", 0.5453, 0.603, 0.329], ["H", 0.4414, 0.7496, 0.2683], ["H", 0.6665, 0.7369, 0.2347], ["H", 0.7678, 0.341, 0.2312], ["H", 0.3101, 0.1028, 0.2622], ["H", 0.3791, 0.0657, 0.877], ["H", 0.5127, 0.1689, 0.859], ["H", 0.1044, 0.0709, 0.9049], ["H", 0.2419, 0.2565, 0.9124]]}, "structure_after_r2scan": {"lattice_angstrom": [[12.271, 0.0, 0.0], [-6.135, 10.627, 0.0], [0.0, 0.0, 26.673]], "sites_fractional": [["Mo", 0.1622, 0.7311, 0.0621], ["Te", 0.8309, 0.3974, 0.9961], ["Te", 0.8334, 0.3989, 0.1295], ["Mo", 0.3326, 0.0657, 0.0633], ["Te", 0.9952, 0.7318, 0.9953], ["Te", 0.9982, 0.7299, 0.1316], ["Mo", 0.1626, 0.231, 0.0643], ["Te", 0.8282, 0.896, 0.9978], ["Te", 0.8265, 0.8946, 0.1318], ["Mo", 0.329, 0.5676, 0.0618], ["Te", 0.9976, 0.2291, 0.9957], ["Te", 0.9978, 0.2319, 0.1318], ["Mo", 0.4977, 0.9002, 0.0617], ["Te", 0.1621, 0.5648, 0.9941], ["Te", 0.164, 0.5657, 0.1302], ["Mo", 0.4994, 0.3968, 0.0633], ["Te", 0.1619, 0.0617, 0.999], ["Te", 0.165, 0.0647, 0.1313], ["Mo", 0.6594, 0.7283, 0.0637], ["Te", 0.3306, 0.3982, 0.9973], ["Te", 0.3326, 0.4018, 0.1299], ["Mo", 0.8312, 0.0653, 0.0644], ["Te", 0.4971, 0.7327, 0.9943], ["Te", 0.4926, 0.7338, 0.1287], ["Mo", 0.6637, 0.2302, 0.0639], ["Te", 0.3306, 0.8993, 0.9947], ["Te", 0.3302, 0.8971, 0.1297], ["Mo", 0.8318, 0.5662, 0.0632], ["Te", 0.5, 0.2307, 0.9956], ["Te", 0.4973, 0.2311, 0.1314], ["Mo", 0.9949, 0.8946, 0.0652], ["Te", 0.6637, 0.5641, 0.9957], ["Te", 0.6648, 0.5639, 0.1305], ["Mo", 0.9997, 0.3972, 0.0628], ["Te", 0.6671, 0.0667, 0.9956], ["Te", 0.6628, 0.0634, 0.1312], ["O", 0.1288, 0.2631, 0.3882], ["Si", 0.5835, 0.8625, 0.763], ["O", 0.3842, 0.7034, 0.6434], ["Si", 0.018, 0.4849, 0.8149], ["Ga", 0.1185, 0.0869, 0.2875], ["O", 0.291, 0.1539, 0.2643], ["O", 0.5362, 0.2464, 0.3245], ["O", 0.9315, 0.02, 0.7897], ["Ga", 0.84, 0.7068, 0.6696], ["O", 0.6555, 0.7918, 0.6324], ["O", 0.3447, 0.3695, 0.4399], ["O", 0.3939, 0.8388, 0.8648], ["Si", 0.5744, 0.4836, 0.6801], ["Ga", 0.8866, 0.629, 0.376], ["Si", 0.6926, 0.2517, 0.4667], ["Ga", 0.7004, 0.9847, 0.3572], ["O", 0.7441, 0.7116, 0.3784], ["O", 0.602, 0.2872, 0.4974], ["O", 0.5716, 0.6725, 0.2173], ["O", 0.8638, 0.6437, 0.4438], ["O", 0.5422, 0.9685, 0.5741], ["O", 0.7023, 0.2712, 0.5946], ["Ga", 0.0291, 0.9556, 0.5944], ["O", 0.1551, 0.8411, 0.8886], ["O", 0.8474, 0.2772, 0.2831], ["Ga", 0.9822, 0.5428, 0.6876], ["O", 0.9663, 0.8006, 0.8029], ["O", 0.646, 0.91, 0.8196], ["Ga", 0.532, 0.9719, 0.8428], ["O", 0.8656, 0.6373, 0.2447], ["O", 0.1524, 0.3401, 0.5013], ["Ga", 0.4794, 0.483, 0.3974], ["Ga", 0.8765, 0.352, 0.6127], ["O", 0.0478, 0.3816, 0.794], ["O", 0.1004, 0.9775, 0.719], ["Ga", 0.0608, 0.9116, 0.3874], ["Ga", 0.4885, 0.6524, 0.62], ["Si", 0.2779, 0.7393, 0.6523], ["O", 0.4744, 0.5268, 0.6606], ["O", 0.9257, 0.1696, 0.4541], ["Ga", 0.897, 0.1072, 0.5872], ["O", 0.4963, 0.9304, 0.7662], ["O", 0.2264, 0.1468, 0.6357], ["Ga", 0.9544, 0.3331, 0.438], ["O", 0.3214, 0.2112, 0.9], ["O", 0.0888, 0.2287, 0.2905], ["Ga", 0.2905, 0.2134, 0.834], ["O", 0.7141, 0.9386, 0.4239], ["Ga", 0.2618, 0.2106, 0.4006], ["O", 0.0889, 0.5237, 0.3137], ["O", 0.9369, 0.9352, 0.4183], ["Ga", 0.665, 0.2123, 0.3034], ["O", 0.8708, 0.3641, 0.6832], ["Ga", 0.7691, 0.0484, 0.4768], ["O", 0.4246, 0.1024, 0.8442], ["O", 0.6511, 0.3078, 0.7598], ["O", 0.1115, 0.4746, 0.4322], ["O", 0.6297, 0.0598, 0.3243], ["O", 0.4983, 0.3456, 0.584], ["O", 0.5237, 0.7196, 0.5546], ["O", 0.1971, 0.8276, 0.7794], ["O", 0.4977, 0.639, 0.419], ["O", 0.4894, 0.8414, 0.4752], ["Ga", 0.7981, 0.2422, 0.8414], ["Si", 0.2398, 0.4719, 0.5337], ["Ga", 0.3372, 0.7173, 0.4565], ["O", 0.9587, 0.6831, 0.702], ["O", 0.388, 0.6503, 0.2867], ["Ga", 0.3938, 0.2207, 0.6297], ["O", 0.3304, 0.8739, 0.6796], ["Ga", 0.7749, 0.9227, 0.672], ["O", 0.8404, 0.3436, 0.4774], ["O", 0.4262, 0.0901, 0.6138], ["O", 0.9778, 0.7826, 0.3414], ["O", 0.9202, 0.3135, 0.3706], ["Ga", 0.1145, 0.1228, 0.6848], ["Ga", 0.4365, 0.3048, 0.288], ["O", 0.5675, 0.4507, 0.2613], ["O", 0.1449, 0.0662, 0.3552], ["O", 0.0969, 0.2327, 0.7201], ["O", 0.3355, 0.3978, 0.2624], ["O", 0.6381, 0.1311, 0.8627], ["O", 0.2467, 0.7858, 0.5952], ["O", 0.7497, 0.5249, 0.5388], ["Ga", 0.7363, 0.2524, 0.7235], ["Ga", 0.6412, 0.8873, 0.5794], ["O", 0.709, 0.5515, 0.6519], ["O", 0.387, 0.0933, 0.7339], ["Ga", 0.9225, 0.4283, 0.3216], ["Ga", 0.2365, 0.3655, 0.3182], ["O", 0.5004, 0.3264, 0.6808], ["O", 0.1874, 0.0433, 0.8155], ["O", 0.9333, 0.5266, 0.6131], ["O", 0.2995, 0.1992, 0.5245], ["Ga", 0.4941, 0.2718, 0.7503], ["O", 0.6032, 0.4444, 0.4116], ["O", 0.3351, 0.4462, 0.5661], ["Ga", 0.2672, 0.0534, 0.4767], ["Si", 0.6695, 0.7244, 0.3315], ["Ga", 0.9498, 0.9029, 0.7558], ["Ga", 0.7721, 0.822, 0.4299], ["Ga", 0.4744, 0.5518, 0.2603], ["Ga", 0.9171, 0.789, 0.2751], ["Ga", 0.9931, 0.1039, 0.4066], ["O", 0.3858, 0.3019, 0.7825], ["O", 0.2864, 0.4943, 0.3642], ["O", 0.5244, 0.7238, 0.7453], ["O", 0.6589, 0.2387, 0.408], ["O", 0.1436, 0.8926, 0.4416], ["O", 0.7065, 0.7244, 0.484], ["Ga", 0.9413, 0.2188, 0.3176], ["Ga", 0.4264, 0.669, 0.3563], ["O", 0.9127, 0.7737, 0.6066], ["Ga", 0.5269, 0.6557, 0.4916], ["Ga", 0.2324, 0.7786, 0.8481], ["O", 0.753, 0.033, 0.6278], ["O", 0.0167, 0.078, 0.5541], ["O", 0.7112, 0.9552, 0.73], ["Ga", 0.6445, 0.362, 0.5593], ["O", 0.1628, 0.256, 0.8312], ["O", 0.758, 0.7709, 0.2836], ["Ga", 0.1513, 0.6617, 0.5486], ["O", 0.891, 0.4089, 0.8493], ["Ga", 0.7328, 0.4949, 0.2663], ["O", 0.1432, 0.1123, 0.4531], ["O", 0.945, 0.271, 0.5829], ["O", 0.1506, 0.6264, 0.6744], ["O", 0.0221, 0.947, 0.2536], ["O", 0.9834, 0.5449, 0.7639], ["Ga", 0.1643, 0.345, 0.7709], ["O", 0.0402, 0.6383, 0.399], ["O", 0.775, 0.9826, 0.5361], ["Ga", 0.01, 0.127, 0.8464], ["Ga", 0.8923, 0.6281, 0.5745], ["O", 0.584, 0.5203, 0.739], ["O", 0.3733, 0.1543, 0.4215], ["Ga", 0.4972, 0.9734, 0.5072], ["Ga", 0.7037, 0.5641, 0.4748], ["Ga", 0.5326, 0.2707, 0.3945], ["Ga", 0.2311, 0.9877, 0.7593], ["O", 0.3266, 0.5699, 0.4869], ["Ga", 0.149, 0.5856, 0.375], ["Ga", 0.5922, 0.1065, 0.6156], ["O", 0.877, 0.0661, 0.3485], ["O", 0.0149, 0.6741, 0.5279], ["Ga", 0.4551, 0.5549, 0.7426], ["O", 0.8243, 0.8194, 0.7093], ["Ga", 0.2221, 0.4131, 0.4301], ["O", 0.9595, 0.0169, 0.6449], ["O", 0.1512, 0.9486, 0.5596], ["O", 0.8693, 0.1374, 0.8552], ["Ga", 0.2947, 0.9557, 0.5798], ["O", 0.8129, 0.4908, 0.3318], ["Ga", 0.0572, 0.7196, 0.4607], ["Ga", 0.4122, 0.3698, 0.5308], ["Ga", 0.029, 0.7111, 0.7669], ["O", 0.6058, 0.814, 0.3405], ["O", 0.6554, 0.1064, 0.4851], ["Ga", 0.4574, 0.9993, 0.7131], ["O", 0.6092, 0.1149, 0.6839], ["Ga", 0.0787, 0.9066, 0.8553], ["O", 0.3632, 0.9979, 0.5133], ["O", 0.3675, 0.324, 0.3488], ["O", 0.3153, 0.7133, 0.3879], ["O", 0.788, 0.1873, 0.7733], ["O", 0.2091, 0.7249, 0.485], ["Ga", 0.1431, 0.1857, 0.514], ["O", 0.5368, 0.507, 0.4997], ["O", 0.1243, 0.6101, 0.8424], ["O", 0.6904, 0.3255, 0.247], ["O", 0.3025, 0.4933, 0.7629], ["O", 0.1626, 0.5251, 0.5624], ["Ga", 0.798, 0.0488, 0.7919], ["O", 0.0061, 0.9953, 0.8854], ["O", 0.5377, 0.5857, 0.3299], ["H", 0.4201, 0.7269, 0.2675], ["H", 0.6563, 0.7168, 0.2313], ["H", 0.7515, 0.3244, 0.224], ["H", 0.2894, 0.1421, 0.2281], ["H", 0.3825, 0.0919, 0.8764], ["H", 0.516, 0.1499, 0.8526], ["H", 0.03, 0.0153, 0.9204], ["H", 0.3106, 0.2753, 0.9165]]}, "definitions": "The barrier for holes is the channel's valence edge less the insulator's, and that for electrons is the insulator's conduction edge less the channel's. By our own rule, the glass's valence edge passes over one filled level for every 20 anions, which in oxides usually puts it 0.2 to 0.7 eV under the highest, and with nitrogen can put it further. Its conduction edge passes over up to as many empty levels that are spread over fewer than ten atoms.", "run_times": ["r²SCAN and HSE06 on the channel in our DFT code, 2 runs (3 to 12 atoms): 17 to 235 s each on 16 vCPUs (AMD EPYC, Intel Xeon).", "melt, quench and vibrations of the glass with PET-MAD, 6 runs (125 atoms): 2,671 to 3,158 s each on 4 vCPUs (AMD EPYC).", "r²SCAN relaxation of the glass in our DFT code, 6 runs (125 atoms): 157 to 601 s each on 16 vCPUs (AMD EPYC, Intel Xeon).", "levels of the glass in our DFT code, once with HSE06 and twice with dielectric-dependent PBE0, 6 runs (125 atoms): 372 to 672 s each on 16 vCPUs (AMD EPYC).", "melt and quench of the film with PET-MAD, 16 runs (183 atoms): 2,686 to 5,617 s each on 4 vCPUs (AMD EPYC).", "relaxation of the sheet on the film with PET-MAD and D3, 16 runs (219 atoms): 542 to 863 s each on 4 vCPUs (AMD EPYC).", "r²SCAN+rVV10 relaxation of the stack in our DFT code, 16 runs (219 atoms): 113 to 386 s each on 16 vCPUs (AMD EPYC, Intel Xeon)."]}